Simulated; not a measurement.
{"formula": "ZnAlF5·2H2O", "space_group": "Imma", "property": "orbital make-up of the electronic states", "method": {"name": "r²SCAN, with Löwdin's projections of the states", "program": "our DFT code", "known_error": "In our tests on 61 crystals, our DFT code and VASP agreed within 0.05 eV on a centre and 1 point on a share nine times in ten, but another choice of orbitals often changes a share by 10 to 60% of itself, and typically moves a centre by 0.1 eV, or by 0.3 for an early metal's d and 0.7 for a metal's p."}, "notes": ["Our DFT code projects the states on free atoms' orbitals, made orthogonal by Löwdin's method, and our own script averages over energy, so counts and shares are approximate.", "A shell's centre is the mean energy of the middle 80% of its filled states, over all its element's atoms, and its marks are the means around their 10% and 90% points. Its count includes its share of the bonds, so a formally empty shell has one too.", "What a shell has below the lowest energy that is counted, as in the 2s bands of N, O and F, is left out, so its count can be short.", "In our tests against measurement (in arXiv:1505.05245 and arXiv:2007.11150), r²SCAN put the d states of Zn and Cd 1.6 to 3.2 eV too high.", "Energies are from the valence-band top, and states are counted down to −12 eV, or −17 for Zn 3d. A shell may have gaps between its marks, so its centre is a mean and needn't be a level. Weight in a distant band can pull a mark far out, and the centre too.", "The shares of the highest filled and the lowest empty state are means over any states that are degenerate with them. Those within 0.3 eV can differ, since a flatter band nearby can outweigh that state.", "The remaining notes are on the crystal's structure and ground state.", "The gap in r²SCAN is typically 20 to 30% too narrow, by our tests."], "caution": "Some of these results are doubtful; see the notes after them.", "values": {"filled_shells": {"Zn 3d": {"electrons_per_atom": 10.0, "centre_eV": -2.7, "lower_mark_eV": -4.5, "upper_mark_eV": -0.7}, "Al 3p": {"electrons_per_atom": 0.5, "centre_eV": -4.17, "lower_mark_eV": -5.7, "upper_mark_eV": -2.2}, "O 2p": {"electrons_per_atom": 5.1, "centre_eV": -3.12, "lower_mark_eV": -6.6, "upper_mark_eV": -0.2}, "H 1s": {"electrons_per_atom": 0.3, "centre_eV": -6.27, "lower_mark_eV": -6.9, "upper_mark_eV": -4.0}, "F 2p": {"electrons_per_atom": 5.7, "centre_eV": -2.82, "lower_mark_eV": -5.1, "upper_mark_eV": -1.2}}, "shares_within_0.3_eV_of_the_valence_band_top_percent": {"O 2p": 86, "Zn 3d": 7, "F 2p": 6, "the rest": 1}, "shares_within_0.3_eV_of_the_conduction_band_bottom_percent": {"H 1s": 23, "F 2p": 2, "Al 3p": 1, "the rest": 74}, "shares_of_the_highest_filled_state_percent": {"O 2p": 89, "Zn 3d": 7, "F 2p": 3, "the rest": 1}, "shares_of_the_lowest_empty_state_percent": {"H 1s": 24, "F 2p": 1, "the rest": 75}}, "structure": {"cell": {"a": 7.183, "b": 10.399, "c": 6.44}, "sites": [["Zn", "4a", 0, 0, 0], ["Al", "4c", 0.25, 0.25, 0.25], ["O", "8h", 0, 0.0687, 0.7067], ["H", "16j", 0.1082, 0.0905, 0.6231], ["F", "4e", 0, 0.25, 0.3131], ["F", "16j", 0.2131, 0.1277, 0.0571]], "relaxed_in": "r²SCAN", "starting_structure": "a calculated one from the Materials Project"}, "ground_state": {"method": "r²SCAN", "program": "our DFT code", "energy_above_hull_meV_per_atom": 0, "magnetic_order": "none"}, "notes_on_the_results": {"notes": ["The rest of the states lies in shells that aren't named, such as most elements' outer s, or in no orbital, as between the atoms. At the conduction-band bottom it is so large that the named shells are a poor description. Most metals' empty p shells aren't projected on, so their neighbours' counts and shares take in part of that weight."]}, "run_times": {"this_property": ["Our DFT code, r²SCAN single point with density of states (26 atoms, 6×6×6 k-mesh, 12×12×12 k-mesh for the density of states): 39 s on 16 vCPUs (AMD EPYC)."]}}